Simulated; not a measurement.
{"formula": "FrCuAlF6", "space_group": "Imma", "property": "relaxed structure and formation energy", "method": {"name": "r²SCAN", "program": "dft", "known_error": "On oxides and halides in our tests, it missed measured formation enthalpies by 0.07 eV per atom and volumes by 1% on average."}, "notes": ["A learned potential took the relaxation's first steps, and DFT finished it. No distortion of lower symmetry was looked for, except any that an order of spins or orbitals brings, so the crystal may be unstable against one.", "The values with spin–orbit coupling rest on a further run, with no atom moved and the spins started along c. All the others leave it out.", "The hull is built from a list of measured and predicted phases of these elements, in the same method. Most of those were relaxed by a learned potential and then loosely by DFT, which in a few left the potential's cell as it was.", "A label such as F1 counts that element's sites, in the structure's order.", "Nearly all the compounds of Fr from which the hull is built are copies of like elements' compounds, so a missing competing phase is likelier than usual.", "Francium has no stable isotope, so this crystal is radioactive.", "r²SCAN can choose the wrong magnetic order, or give one to a crystal that really has none."], "caution": "Some of these results are doubtful; see the notes after them.", "structure": {"cell": {"a": 7.081, "b": 7.161, "c": 10.328}, "sites": [["Fr", "4e", 0, 0.25, 0.6293], ["Cu", "4c", 0.25, 0.25, 0.25], ["Al", "4a", 0, 0, 0], ["F", "4e", 0, 0.25, 0.3169], ["F", "4e", 0, 0.25, 0.9548], ["F", "16j", 0.1797, 0.041, 0.1187]], "relaxed_in": "r²SCAN", "before_relaxation": {"source": "a guess, made by putting other elements into another crystal's structure, with its cell estimated from like compounds, by learned potentials and a fit to DFT's volumes", "space_group": "Imma", "cell": {"a": 7.16, "b": 7.174, "c": 10.365}, "sites": [["Fr", "4e", 0, 0.25, 0.6277], ["Cu", "4c", 0.25, 0.25, 0.25], ["Al", "4a", 0, 0, 0], ["F", "4e", 0, 0.25, 0.3111], ["F", "4e", 0, 0.25, 0.9556], ["F", "16j", 0.1809, 0.0382, 0.1194]]}}, "values": {"formation_energy_eV_per_atom": -3.055, "energy_above_hull_meV_per_atom": 0, "band_gap_eV": 1.2, "gap_is_direct": false, "least_direct_gap_eV": 1.22, "density_g_per_cm3": 5.42, "volume_Å3_per_atom": 14.55, "magnetic_order": "antiferromagnetic", "kind_of_order_is_decided_in_this_method": true, "net_moment_μB_per_formula_unit": 0.0, "formation_energy_with_spin_orbit_eV_per_atom": -3.054, "band_gap_with_spin_orbit_eV": 1.19, "dimensions_of_bonding": 3, "is_polar": false, "nearest_neighbours_Å": {"Al–F": 1.79, "Cu–F": 1.9, "Fr–F": 3.08}, "neighbours": {"Fr": "18 F at 3.08 to 3.73 Å", "Cu": "6 F (2 at 1.90 and 4 at 2.08 Å) [CuF₆ octahedron]", "Al": "6 F (4 at 1.79 and 2 at 1.85 Å) [AlF₆ octahedron]", "F1": "2 Cu at 1.90 Å (137° apart) and 3 Fr (1 at 3.23 and 2 at 3.62 Å)", "F2": "2 Al at 1.85 Å (151° apart) and 1 Fr at 3.36 Å", "F3": "1 Al at 1.79 Å, 1 Cu at 2.08 Å (Al–F–Cu 137°) and 2 Fr at 3.08 and 3.57 Å"}, "shortest_distances_of_other_pairs_Å": {"Cu–Cu": 3.54, "Al–Al": 3.58, "Cu–Al": 3.61}, "lowest_mixture_of_other_formulas": [{"formula": "FrAlF4", "space_group": "Pnma", "share_of_atoms": 0.667, "formation_energy_eV_per_atom": -3.622, "structure_is_by_analogy": true}, {"formula": "CuF2", "space_group": "P2_1/c", "share_of_atoms": 0.333, "formation_energy_eV_per_atom": -1.833, "structure_is_from": "the Materials Project"}], "energy_above_that_mixture_meV_per_atom": -29}, "notes_on_the_results": {"notes": ["Through its 6 F, Cu shares corners with 2 Cu (Cu–F–Cu 137°) and 4 Al. Through its 6 F, Al shares corners with 4 Cu and 2 Al (Al–F–Al 151°). That count leaves out Fr.", "The formation energy is relative to bcc Fr (a calculated form, as the solid has never been made), fcc Cu, fcc Al and F₂ molecules.", "Another structure of this formula, one built by analogy with a form of CsCuAlF₆, in space group Pnma, is level with the crystal, and has nearly the same volume.", "The relaxed crystal is itself among the listed phases, one built by analogy with a form of CsCuAlF₆.", "The band gap is indirect, from the zone-boundary point k = (0, 0, 1) to the zone-boundary point k = (0.5, 0, 0.5). The least direct gap lies at a point near k = (0.55, 0, 0). Here k is in the reciprocal axes of the conventional cell.", "Without a U, the gap in r²SCAN of a compound with moments on an open d shell can be several times too narrow."]}, "run_times": {"relaxation_and_ground_state": ["The learned potential PET-MAD, first guess at the structure, which DFT may not use (18 atoms): 17 s on 4 vCPUs (AMD EPYC).", "r²SCAN single point, 4 runs (18 atoms): from 22 s (72 k-points, light settings) to 54 s (4×4×4 k-mesh, spin-polarised, light settings) on 4 vCPUs, summing to 2.5 min.", "r²SCAN single point, 10 runs (spin-polarised): from 14 s (18 atoms, 72 k-points, light settings) to 49 s (36 atoms, 32 k-points, light settings) on 16 vCPUs, summing to 4.9 min.", "r²SCAN relaxation, 2 runs (18 atoms, spin-polarised): 84 s (72 k-points, 7 steps) and 93 s (48 k-points, 5 steps) on 16 vCPUs (Intel Xeon).", "r²SCAN single point with band energies, 3 runs (18 atoms, spin-polarised): from 19 s (3×3×3 k-mesh, bands at 15 k-points) to 68 s (144 k-points, bands at 90 k-points) on 16 vCPUs (Intel Xeon), summing to 2.4 min.", "r²SCAN+SOC single point with band energies (18 atoms, 3×3×3 k-mesh, bands at 15 k-points): 2.1 min on 16 vCPUs (Intel Xeon).", "Together these used 3.5 vCPU-hours."]}}